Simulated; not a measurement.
{"formula": "VCo2Ga3", "space_group": "P4/mmm", "property": "orbital make-up of the electronic states", "method": {"name": "r²SCAN, with Löwdin's projections of the states", "program": "our DFT code", "known_error": "In our tests on 61 crystals, our DFT code and VASP agreed within 0.05 eV on a centre and 1 point on a share nine times in ten, but another choice of orbitals often changes a share by 10 to 60% of itself, and typically moves a centre by 0.1 eV, or by 0.3 for an early metal's d and 0.7 for a metal's p."}, "notes": ["Our DFT code projects the states on free atoms' orbitals, made orthogonal by Löwdin's method, and our own script averages over energy, so counts and shares are approximate.", "A shell's centre is the mean energy of the middle 80% of its filled states, over all its element's atoms, and its marks are the means around their 10% and 90% points. Its count includes its share of the bonds, so a formally empty shell has one too.", "Energies are from the Fermi level, and states are counted down to −12 eV, or −17 for V 3d, Ga 4s and Ga 4p. A shell may have gaps between its marks, so its centre is a mean and needn't be a level. Weight in a distant band can pull a mark far out, and the centre too.", "Densities of states are of both spins, and are converged to about 5%, except beside narrow peaks and in dips. Those at the Fermi level are averaged over about 0.1 eV, so beside a steep edge they take in its tail.", "The rest of the states lies in shells that aren't named, such as most elements' outer s, or in no orbital, as between the atoms. Most metals' empty p shells aren't projected on, so their neighbours' counts and shares take in part of that weight.", "The remaining notes are on the crystal's structure and ground state.", "r²SCAN puts the magnetic metals Cr, Fe and Co too low in energy beside many of their compounds, so one that has been made can seem unstable, most of all where that element is among its competing phases.", "r²SCAN can give a metal moments that are too large, or that the real one lacks, and can choose the wrong order."], "values": {"filled_shells": {"V 3d": {"electrons_per_atom": 4.0, "centre_eV": -1.67, "lower_mark_eV": -4.0, "upper_mark_eV": -0.4}, "Co 3d": {"electrons_per_atom": 8.0, "centre_eV": -1.76, "lower_mark_eV": -3.8, "upper_mark_eV": -0.6}, "Ga 4s": {"electrons_per_atom": 1.0, "centre_eV": -7.55, "lower_mark_eV": -10.6, "upper_mark_eV": -3.9}, "Ga 4p": {"electrons_per_atom": 2.4, "centre_eV": -4.29, "lower_mark_eV": -8.9, "upper_mark_eV": -1.3}}, "states_at_the_fermi_level_per_eV_per_atom": 0.32, "mean_states_per_eV_per_atom_in_ranges_from_the_fermi_level": {"−1.5 to 0 eV": 1.17, "−0.3 to 0 eV": 0.47, "0 to 0.3 eV": 0.24, "0 to 1.5 eV": 0.5}, "shares_at_the_fermi_level_percent": {"Co 3d": 53, "V 3d": 26, "Ga 4p": 13, "Ga 4s": 1, "the rest": 7}, "states_at_the_fermi_level_per_eV_per_atom_of_its_element": {"V 3d": 0.5, "Co 3d": 0.51, "Ga 4s": 0.007, "Ga 4p": 0.081}}, "structure": {"cell": {"a": 2.731, "c": 10.148}, "sites": [["V", "1a", 0, 0, 0], ["Co", "2g", 0, 0, 0.3492], ["Ga", "1d", 0.5, 0.5, 0.5], ["Ga", "2h", 0.5, 0.5, 0.1945]], "relaxed_in": "r²SCAN", "starting_structure": "a calculated one from the Alexandria database"}, "ground_state": {"method": "r²SCAN", "program": "our DFT code", "energy_above_hull_meV_per_atom": 76, "magnetic_order": "antiferromagnetic"}, "notes_on_the_results": {"notes": ["Within 1.5 eV of the Fermi level the density of states, per eV and atom and averaged over about 0.1 eV, is highest (1.92) at −0.85 eV. It stays above half of that from −1.93 to −0.48 eV, which reaches beyond those 1.5 eV. Within 1.5 eV of the Fermi level it is lowest (0.22) at +0.25 eV."]}, "run_times": {"this_property": ["Our DFT code, r²SCAN single point with density of states (12 atoms, 324 k-points, 2,023-point k-mesh for the density of states, spin-polarised): 32 s on 16 vCPUs (Intel Xeon)."]}}